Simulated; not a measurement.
{"formula": "Pd5AgZn4", "space_group": "P4/mmm", "property": "Bader charges", "method": {"name": "r²SCAN, with Bader's analysis of the density", "program": "our DFT code", "known_error": "In our tests on over 100 crystals, our DFT code's and VASP's mean charges of an element differed by 0.01 e in the median, and by about 0.3 e at most, in perchlorates, where our DFT code's match a calculation with all the electrons."}, "notes": ["Sites are numbered by element in the order of the structure's list, and are given only where an element's atoms differ by 0.05 e or more.", "A Bader charge is not an oxidation state: in a salt it's usually smaller, and in an alloy it also counts how the atoms share the space.", "Our own script averages the atoms' charges, and gives any maximum of the density on a bond between two like atoms of a non-metal or metalloid to those atoms.", "Electrons between the atoms, as in an electride, count as an atom's unless the density has a maximum there."], "structure": {"cell": {"a": 2.917, "c": 16.846}, "sites": [["Pd", "1a", 0, 0, 0], ["Pd", "2g", 0, 0, 0.1944], ["Pd", "2g", 0, 0, 0.3843], ["Ag", "1d", 0.5, 0.5, 0.5], ["Zn", "2h", 0.5, 0.5, 0.0975], ["Zn", "2h", 0.5, 0.5, 0.2928]], "relaxed_in": "r²SCAN", "starting_structure": "a calculated one from the Alexandria database"}, "values": {"mean_charges_e": {"Pd": -0.4, "Ag": 0.09, "Zn": 0.48}, "charges_of_unlike_sites_e": {"Pd1": -0.47, "Pd2": -0.46, "Pd3": -0.32}, "mean_basin_volumes_Å3": {"Pd": 16.6, "Ag": 16.1, "Zn": 11.1}}, "ground_state": {"method": "r²SCAN", "program": "our DFT code", "energy_above_hull_meV_per_atom": 1, "magnetic_order": "none"}, "run_times": {"this_property": ["Our DFT code, r²SCAN single point with Bader charges (10 atoms, 576 k-points): 35 s on 4 vCPUs (AMD EPYC)."]}}